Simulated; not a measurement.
{"formula": "SI2O6", "space_group": "C2/c", "property": "lattice thermal conductivity", "of": {"temperature_K": 600}, "method": {"name": "the phonons' Boltzmann equation with three-phonon, four-phonon and isotope scattering, and wave-like tunnelling between branches, on forces from r²SCAN+rVV10", "program": "The DFT code, phono3py 4.13 and FourPhonon 1.3, with our own scripts for the force constants", "known_error": "In our tests near 300 K, some in PBEsol, crystals that were too anharmonic for this method or had imaginary modes came out at 0.3 to 4 times the measured value."}, "notes": ["The crystal is taken as perfectly ordered, and any mixing of its elements on one kind of site, as in a solid solution, would usually lower the conductivity, and greatly if their masses differ widely.", "An element's sites are numbered in the order in which the structure lists them.", "Wavevectors q are in the reciprocal axes of the conventional cell.", "The values leave out spin–orbit coupling.", "The remaining notes are on the crystal's structure and ground state.", "The gap in r²SCAN+rVV10 is typically 20 to 30% too narrow, by our tests."], "caution": "Some of these results are doubtful; see the notes after them.", "structure": {"cell": {"a": 15.198, "b": 4.681, "c": 9.826, "beta": 125.14}, "sites": [["S", "4e", 0, 0.1852, 0.25], ["I", "8f", 0.1635, 0.2898, 0.7531], ["O", "8f", 0.0215, 0.3615, 0.1471], ["O", "8f", 0.0947, 0.0025, 0.3686], ["O", "8f", 0.2159, 0.4902, 0.1417]], "relaxed_in": "r²SCAN+rVV10", "starting_structure": "a calculated one from the Materials Project"}, "values": {"conductivity_W_per_m_K": null}, "ground_state": {"method": "r²SCAN+rVV10", "program": "dft", "energy_above_hull_meV_per_atom": 0, "magnetic_order": "none"}, "notes_on_the_results": {"notes": ["The conductivity isn't settled, since the calculation gives its phonons a mean width of 28.0% of their frequencies, counting none as over 100%, which is too wide for the method, whose limit is 8%. That width may be the method's error, since the crystal has stiff bonds, with phonons up to 1139 cm⁻¹, and where such bonds swing, as in a molecular ion, this method can overstate four-phonon scattering. Without four-phonon scattering, whose calculated rates are unsure once they are so high, the mean width would be 5.7%. The fitted force constants give no imaginary phonon.", "Much of the heat would pass by tunnelling between modes, which this method overestimates in a crystal of weakly bound layers, chains or molecules. The solution itself came to 1.22 W/(m K), as a mean over directions. That and the figures below may be far off, and count as no values. In our tests, crystals that were too anharmonic mostly came out at 0.4 to 0.9 times their measured conductivities, but CuI at 4 times. The force constants were fitted to the forces in 78 randomly displaced supercells, with Born charges found by perturbation theory with r²SCAN.", "By direction, the solution came to 1.43 W/(m K) along a, 1.51 along b and 1.01 along c, and its principal values are 0.72, 1.44 and 1.51. The lowest lies 5° from the normal to a and b. The lowest isn't settled, since much of it is tunnelling between modes, which this method overestimates across weakly bound layers or chains.", "The heat capacity is 2.34 MJ/(m³ K). In displacements as large as classical thermal motion's, the cubic forces are 18% of the harmonic ones. The strongest bonds set that figure, which says little of a loosely held atom. Over all the modes, most of which carry little heat, the phonons' widths are on average 28.0% of their frequencies, and would be 5.7% without four-phonon scattering. Four-phonon collisions make 44% of the scattering of those that carry the heat.", "Half of the heat is carried by phonons below 50 cm⁻¹, and nine tenths below 265, in a spectrum that reaches 1139 and whose widest gap runs from 634 to 952. Half is carried by free paths of over 1.4 nm, in modes that hold 1.8% of the heat capacity. Half is carried by phonons that are faster than 2.2 km/s, and half by those that live longer than 0.59 ps. These medians follow whichever modes still carry the heat, so more scattering can raise them.", "By frequency, in steps of 100 cm⁻¹ from zero, the shares of the heat are 61, 17, 14, 0, 1 and 5%, with 2% above 600. By branch, counted from the lowest at each wavevector, the first 6 carry 20, 17, 7, 7, 4 and 1%, and the other 48 together 44%.", "These are the 8 modes with the largest shares of the heat on this mesh of 390 wavevectors, each with its number of equivalent wavevectors, its frequency, speed and lifetime, and their joint share: branch 1 at q = (0, 0, 1/5), ×2, 3 cm⁻¹, 3.1 km/s, 9.6 ps, 4.0%; branch 2 at q = (1/3, 1/13, −1/5), ×4, 18 cm⁻¹, 3.0 km/s, 3.9 ps, 2.3%; branch 1 at q = (1/3, 1/13, 0), ×4, 16 cm⁻¹, 2.6 km/s, 4.6 ps, 2.2%; branch 2 at q = (0, 1/13, 0), ×2, 19 cm⁻¹, 3.3 km/s, 7.4 ps, 2.1%; branch 3 at q = (1/3, 0, −1/5), ×2, 39 cm⁻¹, 4.5 km/s, 2.0 ps, 1.8%; branch 1 at q = (0, 1/13, 1/5), ×4, 19 cm⁻¹, 3.2 km/s, 2.5 ps, 1.8%; branch 4 at q = (1/3, 0, 0), ×2, 41 cm⁻¹, 4.8 km/s, 1.4 ps, 1.4%; branch 2 at q = (0, 1/13, 1/5), ×4, 20 cm⁻¹, 2.1 km/s, 4.5 ps, 1.4%. The modes nearest Γ also stand for the longer waves that the mesh misses, so their shares, and those of the lowest frequencies, depend on the mesh. The four-phonon rates are sampled at random, so the lifetime and share of a mode that is scattered mostly that way can be far off.", "It would be 58% higher without four-phonon scattering, the same with one isotope of each element, and the same by relaxation times, which treat every collision as resisting the flow. Tunnelling between modes gives 71% of it, or 0.87 W/(m K), which is left out of the shares of the heat above. Our own correction for the longest sound waves, which phono3py's mesh samples poorly, gives 3% of the conductivity. In grains of 100 nm, whose walls scatter every phonon, it is 1.20 W/(m K), or 98% as much. That includes 0.87 W/(m K) of tunnelling, which was calculated again with the walls' scattering added to the modes' widths. Of the heat in those grains, tunnelling aside, half is carried below 54 cm⁻¹ and nine tenths below 268, and the lowest three branches carry 42%. Tunnelling isn't calculated again for the mean values without four-phonon scattering and with one isotope of each element, but is held at 0.87 W/(m K).", "By the fitted force constants, the lowest optical mode at Γ is 36 cm⁻¹, moving the atoms mostly along b, with 78% of its kinetic energy on I and 18% on O (12% on O3); and the lowest mode of the waves that double the cell, at q = (0, 0, 1/2), is 22 cm⁻¹, moving the atoms mostly along a, with 69% of its kinetic energy on I and 23% on O. Under 40 cm⁻¹ the fit can be off by tens of cm⁻¹, and can hide a weak instability. A mode can be low because its atoms are heavy, so these shares needn't show which atom is held most loosely.", "At 600 K its phonons are strongly damped. Heat then also shifts their frequencies, which is left out, and can change the value by a third or more. The widths and the four-phonon share may be too high, and the conductivity too low, since the crystal has stiff bonds, with phonons up to 1139 cm⁻¹, and where such bonds swing, as in a molecular ion, this method can overstate four-phonon scattering.", "Its harmonic spectrum, by frozen waves, leaves it unsettled whether any mode is imaginary."]}, "run_times": {"this_property": ["Drawing of randomly displaced supercells: 2 s on 4 vCPUs (AMD EPYC).", "r²SCAN+rVV10 single point, 82 runs: from 6 s (54 atoms, 4 k-points) to 27 s (90 atoms, 2×2×2 k-mesh) on 16 vCPUs (AMD EPYC), summing to 18 min.", "r²SCAN DFPT permittivity and Born charges with their ground state (18 atoms, 60 k-points, further k-points of its own for the field's response): 42 s on 16 vCPUs (AMD EPYC).", "phono3py and FourPhonon, phonon Boltzmann transport with three-phonon scattering and randomly sampled four-phonon processes, after a fit of force constants to given forces (18 atoms, 390 three-phonon q-points): 4.7 min on 16 vCPUs (AMD EPYC).", "Together these used 6.1 vCPU-hours."]}}